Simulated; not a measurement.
{"formula": "NbRhPt3", "space_group": "Cmcm", "property": "optical response and colour of a metal", "method": {"name": "r²SCAN", "program": "dft", "known_error": "In our tests on 21 metals, its reflectance near 633 nm missed the measured one by 4 percentage points in the median, but by 19 to 28 in copper, TiN and AuAl₂, and in an earlier test by 38 in VN."}, "notes": ["The spectrum is that of independent particles, without local fields or spin–orbit coupling. The free electrons' damping isn't calculated, but taken as 0.1 eV. The transitions between bands are smeared by 0.1 eV, and their lifetimes, which would smooth peaks and dips, are left out.", "A reflectance is a flat surface's at normal incidence, and the colour is that of its mirror reflection in daylight. They and ε are means over polarisations. The film is free-standing and has that mean ε, and the sunlight is AM1.5G. The sphere is far smaller than the wavelength, and a value for a range is a mean over photon energy.", "The lowest plasmon is taken as the first energy at which ε₁ rises through zero with an ε₂ under 2, or under 5 if that zero is sharp."], "values": {"unscreened_plasma_energy_of_free_electrons_eV": 3.47, "least_unscreened_plasma_energy_over_polarisations_eV": 2.93, "polarisation_of_plasmon_and_onset": "along a", "lowest_plasmon_eV": null, "interband_onset_eV": null, "reflectance_percent": {"450 nm": 64, "550 nm": 64, "633 nm": 62, "650 nm": 62}, "permittivity_at_633_nm": {"ε1": 6.5, "ε2": 40}, "interband_ε2": {"0.5 eV": 110, "0.75 eV": 66, "1 eV": 46, "1.25 eV": 38, "1.5 eV": 39, "2 eV": 40, "3 eV": 27, "5 eV": 8.2}, "colour_CIELAB": {"L*": 84, "a*": -1, "b*": -1, "C*": 1}, "sunlight_absorbed_by_an_opaque_piece_percent": 35, "daylight_through_a_10_nm_film_percent": 10, "width_of_hyperbolic_range_eV": 0.0, "absorption_of_a_small_sphere_in_water_um2_per_um3": {"400 to 700 nm": 7.7, "700 to 1350 nm": 3.3}, "mean_interband_ε2_from_800_to_2500_nm": 55}, "structure": {"cell": {"a": 3.921, "b": 20.024, "c": 3.89}, "sites": [["Nb", "4c", 0, 0.1512, 0.25], ["Rh", "4c", 0, 0.3533, 0.25], ["Pt", "4c", 0, 0.551, 0.25], ["Pt", "4c", 0, 0.7498, 0.25], ["Pt", "4c", 0, 0.9452, 0.25]], "relaxed_in": "r²SCAN", "starting_structure": "a calculated one from the Open Quantum Materials Database"}, "ground_state": {"method": "r²SCAN", "program": "dft", "energy_above_hull_meV_per_atom": 5, "magnetic_order": "none"}, "notes_on_the_results": {"notes": ["The free electrons' plasma energy is 3.47 eV (3.7 along a, 2.9 along b and 3.7 along c). The plasmon is given for light polarised along a, where the crystal conducts best. That polarisation's ε₁ first rises through zero at 1.08 eV, but with an ε₂ of 37 that is too damped to count as a plasmon. That polarisation has no plasmon up to 24 eV.", "For light polarised along a, the ε₂ of the transitions between bands is already over 1 at 0.3 eV, the lowest energy that is looked at, so no onset is given.", "The absorption of a small sphere of it in water has no strong, clear peak between 0.5 and 5 eV, but rises to 58 μm² per μm³ by 5 eV. The sphere's plasmon needs ε₁ near −3.5 and a small ε₂.", "From 0.91 eV to 1.27 eV, ε₁ is negative for one polarisation and positive for another, and that is the widest of several such stretches. But to count as hyperbolic it has to be larger in size than ε₂ in both, and no such range is 0.05 eV wide. Within that stretch it comes nearest at 1.06 eV, where ε is −1.6 + 37i along a, −6.0 + 52i along b and 5.3 + 43i along c."]}, "run_times": {"this_property": ["r²SCAN single point with independent-particle optics (10 atoms, 432 k-points, 216-point k-mesh for the optics, 183 bands, k·p interpolation between the k-points): 2.8 min on 4 vCPUs (AMD EPYC)."]}}